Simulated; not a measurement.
{"formula": "Sc2Te", "space_group": "Immm", "property": "Bader charges", "method": {"name": "r²SCAN, with Bader's analysis of the density", "program": "our DFT code", "known_error": "In our tests on over 100 crystals, our DFT code's and VASP's mean charges of an element differed by 0.01 e in the median, and by about 0.3 e at most, in perchlorates, where our DFT code's match a calculation with all the electrons."}, "notes": ["Sites are numbered by element in the order of the structure's list, and are given only where an element's atoms differ by 0.05 e or more.", "A Bader charge is not an oxidation state: in a salt it's usually smaller, and in an alloy it also counts how the atoms share the space.", "Our own script averages the atoms' charges, and gives any maximum of the density on a bond between two like atoms of a non-metal or metalloid to those atoms.", "Electrons between the atoms, as in an electride, count as an atom's unless the density has a maximum there.", "The values leave out spin–orbit coupling.", "The remaining notes are on the crystal's structure and ground state.", "r²SCAN can give a metal moments that are too large, or that the real one lacks, and can choose the wrong order."], "caution": "The crystal's structure or ground state is in some doubt; see the notes after the results.", "values": {"mean_charges_e": {"Sc": 0.83, "Te": -1.65}, "charges_of_unlike_sites_e": {"Sc1": 0.46, "Sc2": 1.19}, "mean_basin_volumes_Å3": {"Sc": 17.9, "Te": 36.8}}, "structure": {"cell": {"a": 3.748, "b": 5.947, "c": 13.01}, "sites": [["Sc", "4g", 0, 0.2584, 0], ["Sc", "4i", 0, 0, 0.3203], ["Te", "4j", 0.5, 0, 0.1439]], "relaxed_in": "r²SCAN", "starting_structure": "a calculated one from the Alexandria database"}, "ground_state": {"method": "r²SCAN", "program": "our DFT code", "energy_above_hull_meV_per_atom": 54, "magnetic_order": "antiferromagnetic"}, "notes_on_the_results": {"notes": ["The remaining notes are on the crystal's structure and ground state.", "The crystal's relaxation began in space group C2/m with 6 atoms in the primitive cell, and ended within 0.03 Å of the higher symmetry of space group Immm.", "The crystal lies 54 meV per atom above another structure of this formula, one from the Materials Project in space group Pnma."]}, "run_times": {"this_property": ["Our DFT code, r²SCAN single point with Bader charges (12 atoms, 480 k-points, spin-polarised): 78 s on 16 vCPUs (AMD EPYC)."]}}